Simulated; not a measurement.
{"formula": "AgPdSe3", "space_group": "C2/m", "property": "orbital make-up of the electronic states", "method": {"name": "r²SCAN, with Löwdin's projections of the states", "program": "our DFT code", "known_error": "In our tests on 61 crystals, our DFT code and VASP agreed within 0.05 eV on a centre and 1 point on a share nine times in ten, but another choice of orbitals often changes a share by 10 to 60% of itself, and typically moves a centre by 0.1 eV, or by 0.3 for an early metal's d and 0.7 for a metal's p."}, "notes": ["Our DFT code projects the states on free atoms' orbitals, made orthogonal by Löwdin's method, and our own script averages over energy, so counts and shares are approximate.", "A shell's centre is the mean energy of the middle 80% of its filled states, over all its element's atoms, and its marks are the means around their 10% and 90% points. Its count includes its share of the bonds, so a formally empty shell has one too.", "Energies are from the Fermi level, and states are counted down to −12 eV, or −17 for Se 4p. A shell may have gaps between its marks, so its centre is a mean and needn't be a level. Weight in a distant band can pull a mark far out, and the centre too.", "Densities of states are of both spins, and are converged to about 5%, except beside narrow peaks and in dips. Those at the Fermi level are averaged over about 0.1 eV, so beside a steep edge they take in its tail.", "The rest of the states lies in shells that aren't named, such as most elements' outer s, or in no orbital, as between the atoms. Most metals' empty p shells aren't projected on, so their neighbours' counts and shares take in part of that weight.", "These states are calculated without spin–orbit coupling, which would split Se 4p."], "structure": {"cell": {"a": 6.96, "b": 12.258, "c": 5.915, "beta": 119.73}, "sites": [["Ag", "4i", 0.1237, 0, 0.2871], ["Pd", "4g", 0, 0.3329, 0], ["Se", "4i", 0.4841, 0, 0.2381], ["Se", "8j", 0.0784, 0.1877, 0.7383]], "relaxed_in": "r²SCAN", "starting_structure": "a calculated one from the Alexandria database"}, "values": {"filled_shells": {"Ag 4d": {"electrons_per_atom": 9.8, "centre_eV": -4.03, "lower_mark_eV": -5.1, "upper_mark_eV": -2.5}, "Pd 4d": {"electrons_per_atom": 8.9, "centre_eV": -3.62, "lower_mark_eV": -5.5, "upper_mark_eV": -1.7}, "Se 4p": {"electrons_per_atom": 4.3, "centre_eV": -3.74, "lower_mark_eV": -6.2, "upper_mark_eV": -1.0}}, "states_at_the_fermi_level_per_eV_per_atom": 0.35, "mean_states_per_eV_per_atom_in_ranges_from_the_fermi_level": {"−1.5 to 0 eV": 0.49, "−0.3 to 0 eV": 0.3, "0 to 0.3 eV": 0.35, "0 to 1.5 eV": 0.43}, "shares_at_the_fermi_level_percent": {"Se 4p": 60, "Pd 4d": 27, "Ag 4d": 3, "the rest": 10}, "states_at_the_fermi_level_per_eV_per_atom_of_its_element": {"Ag 4d": 0.053, "Pd 4d": 0.47, "Se 4p": 0.34}}, "ground_state": {"method": "r²SCAN", "program": "our DFT code", "energy_above_hull_meV_per_atom": 60, "magnetic_order": "none"}, "notes_on_the_results": {"notes": ["Within 1.5 eV of the Fermi level the density of states, per eV and atom and averaged over about 0.1 eV, is highest (0.72) at −1.20 eV. Within 1.5 eV of the Fermi level it is lowest (0.27) at −0.20 eV."]}, "run_times": {"this_property": ["Our DFT code, r²SCAN single point with density of states (10 atoms, 7×7×7 k-mesh, 13×13×13 k-mesh for the density of states): 55 s on 16 vCPUs (AMD EPYC)."]}}